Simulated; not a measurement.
{"reaction": "W(nPr)F5 → WF5 + nPr", "what": "Loss of nPr from pentafluoro(propyl)tungsten as a radical, in the gas", "ligands": {"nPr": "propyl"}, "about": "Each species is calculated as one uncharged molecule in vacuum, in its lowest form found, whatever its form in a real solid, liquid or vapour. Molecules are chosen to fill series, and some have never been made.", "series": ["Loss of X from WF5X as a radical, in the gas"], "method": {"program": "The DFT code, in Gaussian basis sets, with all electrons and scalar relativity (X2C).", "structures": "Shapes, conformers and spins were searched with the learned potential OrbMol-v2. The lowest few of each spin were then relaxed in PBE0-D3(BJ), which also gave the harmonic vibrations. That used x2c-TZVPPall on C and H, and the energies' basis on other atoms.", "energies": "Single points on those structures, each with a search for lower electronic states, in x2c-TZVPPall (quadruple zeta from K on) with added diffuse functions, and with no counterpoise correction. Open shells are unrestricted, and so is a singlet where that lowers it. Each species has the spin that is lowest in ωB97M-V, which is the main method. ωB97M(2) is a double hybrid. Its second-order term can fail badly for a partly filled d shell, above all in the first row.", "CCSD(T)": "On restricted Hartree–Fock orbitals, in x2c-TZVPPall, plus MP2's change on going to x2c-QZVPPall with added diffuse functions. Hf to Hg instead have cc-pwCVTZ-PP and cc-pwCVQZ-PP, with core potentials. The valence is correlated, with any shells just under it, and the rest is frozen. It isn't extrapolated to a complete basis.", "thermal_terms": "An ideal gas at 1 bar, of rigid rotors with PBE0-D3(BJ)'s unscaled harmonic vibrations. The entropy of modes under about 100 cm⁻¹ is damped by Grimme's formula. Only one conformer counts, so entropies and free energies of floppy molecules are rough. All the methods share these terms, and the spin–orbit shift.", "charges_and_bond_orders": "Intrinsic charges and spin populations come from the DFT code's own form of intrinsic atomic orbitals, and bond orders are Wiberg–Mayer indices in similar orbitals.", "spin_orbit_coupling": "Its shift is that of self-consistent two-component PBE0, in a triple-zeta basis with spin–orbit core potentials on heavy atoms. A light degenerate radical has its first-order lowering instead, and a free F, Cl or Br atom has its hydride's shift plus that lowering (an atom's from the DFT code's built-in PBE atom)."}, "check_against_measurements": "On 30 measured transition metals' bond enthalpies (nearly all to F, Cl or methyl, and none of them to Zr or Hf), ωB97M-V is off by a mean of 18 kJ/mol (4.8%), and passes the marks that were set beforehand. Its changes between like molecules are 23% off, and 47 of the 49 clear ones have the right sign. The other methods' mean errors are PBE0-D3(BJ) 3.7%, r²SCAN-D4 6.2%, ωB97M(2) 5.3%, CCSD(T) 3.8% on 25. CCSD(T)'s leaves out 1 case with a free Cu atom or opposed spins, withheld by a rule made after this check showed that such values can be far off.", "check_of_the_search": "Of 139 random reactions that were searched again, with 2.5 times the effort and other random starts, 0 of 263 species and 2 of 32 saddles came out over 4 kJ/mol lower. The largest fall in a barrier was 41 kJ/mol (13%). The reaction enthalpies moved by a mean of 0.1 kJ/mol (0.04%). That leaves out 1 whose repeat hadn't ended.", "products_less_reactants": {"enthalpy_at_298_K_kJ_per_mol": {"ωB97M-V": 184.6, "PBE0-D3(BJ)": 189.9, "r²SCAN-D4": 204.3, "ωB97M(2)": 201.5, "CCSD(T)": 196.8}, "agreement": "The 5 values agree on its sign. They span 20 kJ/mol, or 11% of ωB97M-V's.", "its_parts_kJ_per_mol": {"ωB97M-V electronic energy": 203.9, "spin–orbit shift": -6.5, "PBE0-D3(BJ) zero-point energy": -17.0, "heating to 298 K": 4.2}, "PBE0-D3(BJ)_entropy_at_298_K_J_per_mol_K": 207, "ωB97M-V_Gibbs_energy_at_1_bar_kJ_per_mol": {"298 K": 123, "500 K": 80, "700 K": 37}, "D3(BJ)_dispersion's_part_of_PBE0's_value_kJ_per_mol": 13.1}, "the_broken_bond_in_PBE0-D3(BJ)": {"ligand": "nPr", "distances_Å": {"W–C": 2.103}, "bond_order": 0.9, "relaxed_force_constant_N_per_m": 219, "ligand's_intrinsic_charge_e": -0.13, "ligand's_Bader_charge_e": -0.17, "electronic_energy_to_part_the_unrelaxed_fragments_kJ_per_mol": 298, "their_relaxation_afterwards_kJ_per_mol": {"the rest": -61, "the ligand": -27}}, "ceilings_on_the_rate": {"method": "A rough ceiling, as no path was searched: the equilibrium constant, times the rate at which the two products would rejoin if every collision of hard spheres 5 Å across did so, and at most kT/h. A barrier to rejoining, a change of spin or the need to line up makes the real rate lower, perhaps by powers of ten. It's the forward rate alone, in the high-pressure limit, so a small molecule at a reactor's pressure can be far slower, and a surface far faster. The rates aren't checked against measurements, and an error of 10 kJ/mol changes one 8-fold at 300 °C. The methods share their entropies, whose error can be tenfold too, and isn't in the spread.", "200 °C": {"log10_of_the_rate_per_s": {"ωB97M-V": 0.4, "PBE0-D3(BJ)": -0.2, "r²SCAN-D4": -1.8, "ωB97M(2)": -1.5, "CCSD(T)": -1.0}, "spread_across_methods_in_powers_of_ten": 2.2, "in_ωB97M-V": {"set_by": "the products' parting", "ΔH_kJ_per_mol": 184, "log10_of_the_prefactor_of_exp(−ΔH/RT)_per_s": 20.7}}, "300 °C": {"log10_of_the_rate_per_s": {"ωB97M-V": 3.9, "PBE0-D3(BJ)": 3.4, "r²SCAN-D4": 2.1, "ωB97M(2)": 2.4, "CCSD(T)": 2.8}, "spread_across_methods_in_powers_of_ten": 1.8, "in_ωB97M-V": {"set_by": "the products' parting", "ΔH_kJ_per_mol": 183, "log10_of_the_prefactor_of_exp(−ΔH/RT)_per_s": 20.6}}, "400 °C": {"log10_of_the_rate_per_s": {"ωB97M-V": 6.4, "PBE0-D3(BJ)": 6.0, "r²SCAN-D4": 4.9, "ωB97M(2)": 5.1, "CCSD(T)": 5.4}, "spread_across_methods_in_powers_of_ten": 1.5, "in_ωB97M-V": {"set_by": "the products' parting", "ΔH_kJ_per_mol": 182, "log10_of_the_prefactor_of_exp(−ΔH/RT)_per_s": 20.5}}}, "species": [{"species": "W(nPr)F5", "name": "pentafluoro(propyl)tungsten", "formula": "C3H7F5W", "spin": "singlet", "starts_relaxed": {"by the learned potential": 32, "by DFT, until clearly higher": 3}, "in_PBE0-D3(BJ)": {"bonds_to_the_centre": [{"ligand": "nPr", "count": 1, "distances_Å": {"W–C": 2.103}, "bond_order": 0.9, "relaxed_force_constant_N_per_m": 219, "ligand's_intrinsic_charge_e": -0.13}, {"ligand": "F", "count": 2, "distances_Å": {"W–F": 1.842}, "bond_order": 0.8, "relaxed_force_constant_N_per_m": 455, "ligand's_intrinsic_charge_e": -0.44}, {"ligand": "F", "count": 3, "distances_Å": {"W–F": 1.855}, "bond_order": 0.78, "relaxed_force_constant_N_per_m": 407, "ligand's_intrinsic_charge_e": -0.45}], "angles_degrees": {"C–W–F": [80, 97, 98, 149], "F–W–F": [81, 82, 85, 105, 106, 109, 165, 166]}, "centre's_charge_e": {"intrinsic": 2.32, "Bader": 3.25}, "dipole_moment_D": 2.57, "highest_filled_level_eV": -8.94, "orbital_gap_eV": 5.04, "zero_point_energy_kJ_per_mol": 276.6, "entropy_at_298_K_J_per_mol_K": 453, "strongest_harmonic_infrared_bands_[cm⁻¹,km/mol]": [[636, 161], [684, 203], [699, 239], [740, 50], [3127, 53]], "atoms_Å": "W 0.000 0.000 0.000; C 2.167 0.174 -3.950; C 1.847 0.511 -2.501; C 0.663 -0.268 -1.977; H 2.406 -0.886 -4.066; H 1.322 0.399 -4.604; H 3.025 0.749 -4.302; H 2.716 0.301 -1.872; H 1.638 1.580 -2.408; H -0.247 -0.052 -2.554; H 0.847 -1.351 -2.014; F -1.812 -0.015 -0.335; F -0.343 -1.770 0.380; F 1.771 -0.447 0.327; F -0.074 1.756 -0.593; F 0.193 0.844 1.637"}}, {"species": "WF5", "name": "tungsten pentafluoride", "formula": "F5W", "spin": "doublet", "⟨S²⟩_in_ωB97M-V": 0.752, "starts_relaxed": {"by the learned potential": 16, "by DFT, until clearly higher": 5}, "in_PBE0-D3(BJ)": {"bonds_to_the_centre": [{"ligand": "F", "count": 2, "distances_Å": {"W–F": 1.826}, "bond_order": 0.88, "relaxed_force_constant_N_per_m": 272, "ligand's_intrinsic_charge_e": -0.42}, {"ligand": "F", "count": 2, "distances_Å": {"W–F": 1.882}, "bond_order": 0.73, "relaxed_force_constant_N_per_m": 450, "ligand's_intrinsic_charge_e": -0.5}, {"ligand": "F", "count": 1, "distances_Å": {"W–F": 1.805}, "bond_order": 0.89, "relaxed_force_constant_N_per_m": 545, "ligand's_intrinsic_charge_e": -0.4}], "angles_degrees": {"F–W–F": [90, 109, 125, 126, 179]}, "centre's_charge_e": {"intrinsic": 2.25, "Bader": 3.08}, "centre's_intrinsic_spin_population": 0.84, "dipole_moment_D": 0.73, "highest_filled_level_eV": -6.92, "orbital_gap_eV": 3.11, "zero_point_energy_kJ_per_mol": 27.9, "entropy_at_298_K_J_per_mol_K": 373, "strongest_harmonic_infrared_bands_[cm⁻¹,km/mol]": [[194, 22], [647, 177], [663, 285], [748, 157], [760, 21]], "atoms_Å": "W 0.000 0.000 0.000; F -0.777 -0.632 -1.526; F -0.736 -1.440 0.963; F 1.660 -0.736 0.181; F 0.746 1.425 -0.978; F -0.762 1.170 1.144"}}, {"species": "nPr", "name": "propyl radical", "formula": "C3H7", "smiles": "[CH2]CC", "spin": "doublet", "⟨S²⟩_in_ωB97M-V": 0.753}], "run_times": ["search over shapes, conformers and spins, with the learned potential OrbMol-v2, 3 runs (6 to 16 atoms): 22 to 90 s each on 4 vCPUs (AMD EPYC).", "PBE0-D3(BJ) relaxations and vibrations, in the DFT code (16 atoms): 850 s on 8 vCPUs (AMD EPYC).", "single points in four functionals, with PBE0's charges and bond orders, in the DFT code (16 atoms): 194 s on 8 vCPUs (AMD EPYC).", "PBE0-D3(BJ) relaxations and vibrations, in the DFT code, 2 runs (6 to 10 atoms): 15 to 1,628 s each on 4 vCPUs (AMD EPYC).", "single points in four functionals, with PBE0's charges and bond orders, in the DFT code, 2 runs (6 to 10 atoms): 35 to 118 s each on 4 vCPUs (AMD EPYC).", "PBE0 single points without and with spin–orbit coupling, in the DFT code (16 atoms): 22 s on 8 vCPUs (AMD EPYC).", "CCSD(T) in a triple-zeta basis, and MP2 in a quadruple-zeta one, in the DFT code (16 atoms): 534 s on 32 vCPUs (AMD EPYC).", "PBE0 single points without and with spin–orbit coupling, in the DFT code, 2 runs (6 to 10 atoms): 13 to 35 s each on 4 vCPUs (AMD EPYC).", "CCSD(T) in a triple-zeta basis, and MP2 in a quadruple-zeta one, in the DFT code (6 atoms): 285 s on 16 vCPUs (AMD EPYC).", "CCSD(T) in a triple-zeta basis, and MP2 in a quadruple-zeta one, in the DFT code (10 atoms): 22 s on 8 vCPUs (AMD EPYC).", "PBE0-D3(BJ) single points of the two unrelaxed fragments, in the DFT code (6 atoms): 26 s on 4 vCPUs (AMD EPYC)."]}